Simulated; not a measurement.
{"formula": "Fe5Si", "space_group": "P4/mmm", "property": "Bader charges", "method": {"name": "r²SCAN, with Bader's analysis of the density", "program": "our DFT code", "known_error": "In our tests on over 100 crystals, our DFT code's and VASP's mean charges of an element differed by 0.01 e in the median, and by about 0.3 e at most, in perchlorates, where our DFT code's match a calculation with all the electrons."}, "notes": ["Sites are numbered by element in the order of the structure's list, and are given only where an element's atoms differ by 0.05 e or more.", "A Bader charge is not an oxidation state: in a salt it's usually smaller, and in an alloy it also counts how the atoms share the space.", "Our own script averages the atoms' charges, and gives any maximum of the density on a bond between two like atoms of a non-metal or metalloid to those atoms.", "Electrons between the atoms, as in an electride, count as an atom's unless the density has a maximum there.", "The remaining notes are on the crystal's structure and ground state.", "r²SCAN puts the magnetic metals Cr, Fe and Co too low in energy beside many of their compounds, so one that has been made can seem unstable, most of all where that element is among its competing phases.", "r²SCAN can give a metal moments that are too large, or that the real one lacks, and can choose the wrong order."], "caution": "The crystal's structure or ground state is in some doubt; see the notes after the results.", "structure": {"cell": {"a": 2.952, "c": 7.942}, "sites": [["Fe", "1a", 0, 0, 0], ["Fe", "2g", 0, 0, 0.3433], ["Fe", "2h", 0.5, 0.5, 0.1739], ["Si", "1d", 0.5, 0.5, 0.5]], "relaxed_in": "r²SCAN", "starting_structure": "a calculated one from the Alexandria database"}, "values": {"mean_charges_e": {"Fe": 0.01, "Si": -0.04}, "charges_of_unlike_sites_e": {"Fe1": 0.03, "Fe2": -0.06, "Fe3": 0.07}, "mean_basin_volumes_Å3": {"Fe": 11.4, "Si": 12.1}}, "ground_state": {"method": "r²SCAN", "program": "our DFT code", "energy_above_hull_meV_per_atom": 55, "magnetic_order": "ferromagnetic", "kind_of_order_is_decided_in_this_method": false}, "notes_on_the_results": {"notes": ["The remaining notes are on the crystal's structure and ground state.", "Another structure of this formula, one from Alexandria in space group P-3m1, lies 54 meV per atom below the crystal.", "The magnetic order is undecided, since the lowest states are too close to rank with confidence."]}, "run_times": {"this_property": ["Our DFT code, r²SCAN single point with Bader charges (6 atoms, 1,296 k-points, spin-polarised): 53 s on 4 vCPUs (AMD EPYC)."]}}